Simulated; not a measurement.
{"series": "The resistivity of foreign atoms on the Pd site of PdSi", "what_changes": "the foreign element", "about": "These values are gathered from the members' own records, and the series may have further members that aren't given here. A pair of members is compared in the methods that have both. The methods disagree on it if two put it in opposite orders, each by more than any stated margin, and it's otherwise too close to tell if one is within that margin. Signs are counted likewise. A percentage is null where the mean size is within the margin. Agreement between methods doesn't show that they're right.", "quantities": [{"quantity": "the added resistivity in the dilute limit, in µΩ·cm per at.%, as a mean over directions", "methods_and_checks": ["The cold residual resistivity of a lone relaxed defect, by plane-wave PAW DFT, with no spin–orbit coupling. This method passed its lab check on elemental metals. The main method differed from the measured residual resistivities of 67 solutes and vacancies, in 12 elemental metals, by 30% on average, where our limit for passing is 35%. The 6 vacancies were off by a factor of 1.6 on average (5 too high), and the 12 solutes in cobalt by a factor of 1.6 on average (11 too low). The worst was a magnetic solute, too low by a factor of 4.9 in r²SCAN, but within a quarter in three other functionals. The main method differed from 6 less certain values, among them Ru's only two, by a factor of 2.3 on average. We found no measurement for Rh, Ir or a compound."], "members": [{"member": "C near the Pd site, with its atom gone and one or more others displaced", "note": "A host atom has moved 1.42 Å from its site, so the method is less reliable for it.", "r²SCAN": 34.6, "PBEsol": 34.4, "RPBE": 35.7, "LAK": 35.4}, {"member": "N bound to a vacancy on the Pd site", "r²SCAN": 28.6, "PBEsol": 28.7, "RPBE": 29.7, "LAK": 29.1}, {"member": "O bound to a vacancy on the Pd site", "r²SCAN": 25.2, "PBEsol": 25.1, "RPBE": 25.9, "LAK": 25.7}, {"member": "Cl bound to a vacancy on the Pd site", "note": "In r²SCAN it's only metastable, since the same atoms are 0.60 eV lower as a pair: Cl at a vacancy of Si, near Si on the Pd site.", "r²SCAN": 37.9, "PBEsol": 38.3, "RPBE": 38.0, "LAK": 37.7}], "agreement": {"margin": 0.1, "all methods": {"on_each_member's_sign": {"agree": 4, "disagree": 0}, "on_each_pair's_order": {"agree": 6, "disagree": 0}}, "PBEsol against r²SCAN": {"on_each_member's_sign": {"agree": 4, "disagree": 0}, "on_each_pair's_order": {"agree": 6, "disagree": 0}, "mean_difference": 0.05, "mean_absolute_difference_as_percent_of_the_mean_size": 0.6, "mean_absolute_difference_in_changes_between_members_as_percent_of_their_mean_size": 4.5}, "RPBE against r²SCAN": {"on_each_member's_sign": {"agree": 4, "disagree": 0}, "on_each_pair's_order": {"agree": 6, "disagree": 0}, "mean_difference": 0.75, "mean_absolute_difference_as_percent_of_the_mean_size": 2.4, "mean_absolute_difference_in_changes_between_members_as_percent_of_their_mean_size": 7.7}, "LAK against r²SCAN": {"on_each_member's_sign": {"agree": 4, "disagree": 0}, "on_each_pair's_order": {"agree": 6, "disagree": 0}, "mean_difference": 0.4, "mean_absolute_difference_as_percent_of_the_mean_size": 1.6, "mean_absolute_difference_in_changes_between_members_as_percent_of_their_mean_size": 6.8}}}]}